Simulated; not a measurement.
{"formula": "C8H8O3S", "space_group": "P2_1/c", "property": "Bader charges", "method": {"name": "r²SCAN+rVV10, with Bader's analysis of the density", "program": "our DFT code", "known_error": "In our tests on over 100 crystals, our DFT code's and VASP's mean charges of an element differed by 0.01 e in the median, and by about 0.3 e at most, in perchlorates, where our DFT code's match a calculation with all the electrons."}, "notes": ["Sites are numbered by element in the order of the structure's list, and are given only where an element's atoms differ by 0.05 e or more.", "A Bader charge is not an oxidation state: in a salt it's usually smaller, and in an alloy it also counts how the atoms share the space.", "Our own script averages the atoms' charges, and gives any maximum of the density on a bond between two like atoms of a non-metal or metalloid to those atoms.", "The remaining notes are on the crystal's structure and ground state.", "In a crystal of molecules, the gap in r²SCAN+rVV10 was typically 35 to 45% narrower than by G₀W₀ in our tests."], "structure": {"cell": {"a": 6.041, "b": 7.674, "c": 16.482, "beta": 89.13}, "sites": [["C", "4e", 0.0862, 0.2265, 0.3971], ["C", "4e", 0.0978, 0.1918, 0.0379], ["C", "4e", 0.1144, 0.7416, 0.9491], ["C", "4e", 0.1253, 0.659, 0.0886], ["C", "4e", 0.1979, 0.1981, 0.9608], ["C", "4e", 0.2134, 0.1131, 0.1067], ["C", "4e", 0.2279, 0.6664, 0.0127], ["C", "4e", 0.3553, 0.7375, 0.2299], ["H", "4e", 0.1154, 0.1063, 0.164], ["H", "4e", 0.1608, 0.2188, 0.337], ["H", "4e", 0.1915, 0.7475, 0.8894], ["H", "4e", 0.2097, 0.6912, 0.7514], ["H", "4e", 0.3606, 0.1411, 0.9521], ["H", "4e", 0.3921, 0.6138, 0.003], ["H", "4e", 0.4444, 0.6809, 0.2806], ["H", "4e", 0.4617, 0.6774, 0.6935], ["O", "4e", 0.1141, 0.0423, 0.7173], ["O", "4e", 0.4023, 0.0584, 0.1031], ["O", "4e", 0.4637, 0.0244, 0.6359], ["S", "4e", 0.2699, 0.5612, 0.1697]], "relaxed_in": "r²SCAN+rVV10", "starting_structure": "a measured one from the Crystallography Open Database"}, "values": {"mean_charges_e": {"C": 0.06, "H": 0.1, "O": -1.32, "S": 2.62}, "charges_of_unlike_sites_e": {"C1": 0.0, "C2": -0.03, "C3": -0.01, "C4": -0.22, "C5": -0.02, "C6": 1.02, "C7": 0.01, "C8": -0.23, "H1": 0.07, "H2": 0.09, "H3": 0.09, "H4": 0.11, "H5": 0.12, "H6": 0.11, "H7": 0.12, "H8": 0.11, "O1": -1.39, "O2": -1.19, "O3": -1.38}, "mean_basin_volumes_Å3": {"C": 10.2, "H": 5.9, "O": 18.0, "S": 6.9}}, "ground_state": {"method": "r²SCAN+rVV10", "program": "our DFT code", "energy_above_hull_meV_per_atom": 238, "magnetic_order": "none"}, "notes_on_the_results": {"notes": ["The remaining notes are on the crystal's structure and ground state.", "Its volume ends 7% smaller than in the measured structure from which it began. The calculation leaves out thermal and zero-point expansion."]}, "run_times": {"this_property": ["Our DFT code, r²SCAN+rVV10 single point with Bader charges (80 atoms, 60 k-points): 53 s on 16 vCPUs (Intel Xeon)."]}}